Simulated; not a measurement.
{"formula": "MnIrCuGa", "space_group": "F-43m", "property": "optical response and colour of a metal", "method": {"name": "r²SCAN", "program": "dft", "known_error": "In our tests on 21 metals, its reflectance near 633 nm missed the measured one by 4 percentage points in the median, but by 19 to 28 in copper, TiN and AuAl₂, and in an earlier test by 38 in VN."}, "notes": ["The spectrum is that of independent particles, without local fields or spin–orbit coupling. The free electrons' damping isn't calculated, but taken as 0.1 eV. The transitions between bands are smeared by 0.1 eV, and their lifetimes, which would smooth peaks and dips, are left out.", "A reflectance is a flat surface's at normal incidence, and the colour is that of its mirror reflection in daylight. They and ε are means over polarisations. The film is free-standing and has that mean ε, and the sunlight is AM1.5G. The sphere is far smaller than the wavelength, and a value for a range is a mean over photon energy. The dip is the lowest clear local minimum from 390 to 750 nm, and its place is only rough.", "The lowest plasmon is taken as the first energy at which ε₁ rises through zero with an ε₂ under 2, or under 5 if that zero is sharp. The strongest peak of energy loss can lie far higher. Over 8 eV ε₁ often grazes zero, so the plasmon can be many eV wide, and another zero could have counted. Its energy hasn't been tested against measurement.", "The remaining notes are on the crystal's structure and ground state.", "r²SCAN can give a metal moments that are too large, or that the real one lacks, and can choose the wrong order."], "caution": "Some of these results are doubtful; see the notes after them.", "structure": {"cell": {"a": 5.988}, "sites": [["Mn", "4a", 0, 0, 0], ["Ir", "4b", 0.5, 0.5, 0.5], ["Cu", "4c", 0.25, 0.25, 0.25], ["Ga", "4d", 0.75, 0.75, 0.75]], "relaxed_in": "r²SCAN", "starting_structure": "a calculated one from the Open Quantum Materials Database"}, "values": {"unscreened_plasma_energy_of_free_electrons_eV": 4.45, "polarisation_of_plasmon_and_onset": "in the direction in which the crystal conducts best", "lowest_plasmon_eV": 16.0, "interband_onset_eV": null, "reflectance_percent": {"450 nm": 59, "550 nm": 60, "633 nm": 55, "650 nm": 54}, "permittivity_at_633_nm": {"ε1": 3.1, "ε2": 25}, "dip_in_reflectance": {"wavelength_nm": 700, "reflectance_percent": 53}, "interband_ε2": {"0.5 eV": 42, "0.75 eV": 31, "1 eV": 34, "1.25 eV": 35, "1.5 eV": 26, "2 eV": 25, "3 eV": 12, "5 eV": 7.2}, "colour_CIELAB": {"L*": 82, "a*": -5, "b*": 0, "C*": 5}, "sunlight_absorbed_by_an_opaque_piece_percent": 40, "daylight_through_a_10_nm_film_percent": 16, "width_of_hyperbolic_range_eV": null, "absorption_of_a_small_sphere_in_water_um2_per_um3": {"400 to 700 nm": 14, "700 to 1350 nm": 5.0}, "mean_interband_ε2_from_800_to_2500_nm": 33}, "ground_state": {"method": "r²SCAN", "program": "dft", "energy_above_hull_meV_per_atom": 58, "magnetic_order": "antiferromagnetic"}, "notes_on_the_results": {"notes": ["The free electrons' plasma energy is 4.45 eV (5.1 at 43° from c, 5.1 at 35° from b and 2.5 at 55° from c). The plasmon is given for light polarised in the direction in which the crystal conducts best. That polarisation's ε₁ first rises through zero at 1.65 eV, but with an ε₂ of 20 that is too damped to count as a plasmon. The lowest zero that is sharp, or has little loss, is the plasmon at 16.00 eV.", "For light polarised in the direction in which the crystal conducts best, the ε₂ of the transitions between bands is already over 1 at 0.3 eV, the lowest energy that is looked at, so no onset is given. A clear window, in which it stays under 1 just above the plasmon, is looked for only where the plasmon lies under 5 eV.", "At 633 nm, by axis, ε is −0.74 + 32i at 55° from a, 5.1 + 22i at 35° from a and 5.1 + 22i at 45° from c. Depending on the polarisation, the reflectance runs from 52 to 61%, a contrast of 10 points by the unrounded values.", "The absorption of a small sphere of it in water has no strong, clear peak between 0.5 and 5 eV, but rises to 56 μm² per μm³ by 5 eV. The sphere's plasmon needs ε₁ near −3.5 and a small ε₂.", "From 0.61 eV to 1.65 eV, ε₁ is negative for one polarisation and positive for another, and that is the widest of several such stretches. But to count as hyperbolic it has to be larger in size than ε₂ in both, and no such range is 0.05 eV wide. Within that stretch it comes nearest at 0.84 eV, where ε is −10 + 31i at 45° from b and 14 + 44i at 55° from c.", "r²SCAN puts the filled d bands of Cu too high, so any transitions from them begin too low, in a true metal by some tenths of an eV. These are the figures of the magnetic order that is given, and can change much with that order. The plasma energy and colour can be far off if the moments are false. Its magnetic order, with its orbitals, has less symmetry than the structure, and so adds to any difference between polarisations. Domains, or warmth, would average that part out.", "The order of its spins splits polarisations that the structure makes alike, so its contrast between polarisations and any hyperbolic range may owe something to that order, and aren't given as values.", "The remaining notes are on the crystal's structure and ground state.", "In its magnetic order, a distortion strains the crystal by up to 0.3%, which is averaged out in the structure that is given."]}, "run_times": {"this_property": ["r²SCAN single point with independent-particle optics (8 atoms, 864 k-points, 120 bands, k·p interpolation between the k-points, spin-polarised): 5.0 min on 4 vCPUs (Intel Xeon)."]}}